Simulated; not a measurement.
{"formula": "V3RhAu", "space_group": "I4mm", "property": "orbital make-up of the electronic states", "method": {"name": "r²SCAN, with Löwdin's projections of the states", "program": "our DFT code", "known_error": "In our tests on 61 crystals, our DFT code and VASP agreed within 0.05 eV on a centre and 1 point on a share nine times in ten, but another choice of orbitals often changes a share by 10 to 60% of itself, and typically moves a centre by 0.1 eV, or by 0.3 for an early metal's d and 0.7 for a metal's p."}, "notes": ["Our DFT code projects the states on free atoms' orbitals, made orthogonal by Löwdin's method, and our own script averages over energy, so counts and shares are approximate.", "A shell's centre is the mean energy of the middle 80% of its filled states, over all its element's atoms, and its marks are the means around their 10% and 90% points. Its count includes its share of the bonds, so a formally empty shell has one too.", "Energies are from the Fermi level, and states are counted down to −12 eV, or −17 for V 3d. A shell may have gaps between its marks, so its centre is a mean and needn't be a level. Weight in a distant band can pull a mark far out, and the centre too.", "Densities of states are of both spins, and are converged to about 5%, except beside narrow peaks and in dips. Those at the Fermi level are averaged over about 0.1 eV, so beside a steep edge they take in its tail.", "The rest of the states lies in shells that aren't named, such as most elements' outer s, or in no orbital, as between the atoms. Most metals' empty p shells aren't projected on, so their neighbours' counts and shares take in part of that weight.", "These states are calculated without spin–orbit coupling, which would split Au 5d."], "caution": "The crystal's structure or ground state is in some doubt; see the notes after the results.", "values": {"filled_shells": {"V 3d": {"electrons_per_atom": 3.9, "centre_eV": -1.82, "lower_mark_eV": -4.1, "upper_mark_eV": -0.4}, "Rh 4d": {"electrons_per_atom": 8.3, "centre_eV": -3.0, "lower_mark_eV": -5.1, "upper_mark_eV": -1.1}, "Au 5d": {"electrons_per_atom": 9.6, "centre_eV": -5.05, "lower_mark_eV": -6.2, "upper_mark_eV": -2.7}}, "states_at_the_fermi_level_per_eV_per_atom": 0.83, "mean_states_per_eV_per_atom_in_ranges_from_the_fermi_level": {"−1.5 to 0 eV": 1.04, "−0.3 to 0 eV": 0.88, "0 to 0.3 eV": 0.72, "0 to 1.5 eV": 0.92}, "shares_at_the_fermi_level_percent": {"V 3d": 68, "Rh 4d": 12, "Au 5d": 3, "the rest": 16}, "states_at_the_fermi_level_per_eV_per_atom_of_its_element": {"V 3d": 0.94, "Rh 4d": 0.52, "Au 5d": 0.14}}, "structure": {"cell": {"a": 3.034, "c": 15.473}, "sites": [["V", "2a", 0, 0, 0], ["V", "2a", 0, 0, 0.1844], ["V", "2a", 0, 0, 0.5859], ["Rh", "2a", 0, 0, 0.7669], ["Au", "2a", 0, 0, 0.3926]], "relaxed_in": "r²SCAN", "starting_structure": "a calculated one from the Open Quantum Materials Database"}, "ground_state": {"method": "r²SCAN", "program": "our DFT code", "energy_above_hull_meV_per_atom": 96, "magnetic_order": "antiferromagnetic", "kind_of_order_is_decided_in_this_method": false}, "notes_on_the_results": {"notes": ["Within 1.5 eV of the Fermi level the density of states, per eV and atom and averaged over about 0.1 eV, is highest (1.43) at −1.05 eV. It stays above half of that from −2.68 to +0.13 eV, which reaches beyond those 1.5 eV. Within 1.5 eV of the Fermi level it is lowest (0.67) at +0.20 eV.", "The remaining notes are on the crystal's structure and ground state.", "The magnetic order is undecided, since the lowest states are too close to rank with confidence. DFT often gives a metal weak moments that the real one lacks, so this one's may not be real."]}, "run_times": {"this_property": ["Our DFT code, r²SCAN single point with density of states (10 atoms, 648 k-points, 3,840-point k-mesh for the density of states, spin-polarised): 2.2 min on 16 vCPUs (AMD EPYC)."]}}